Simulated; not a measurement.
{"series": "Selective deposition: each precursor on TiN(111), with a full layer of F in the places of the next N", "what_changes": "the precursor", "about": "These values are gathered from the members' own records, and the series may have further members that aren't given here. A pair of members is compared in the methods that have both. The methods disagree on it if two put it in opposite orders, each by more than any stated margin, and it's otherwise too close to tell if one is within that margin. Signs are counted likewise. A percentage is null where the mean size is within the margin. Agreement between methods doesn't show that they're right.", "quantities": [{"quantity": "the whole molecule's adsorption energy, in eV", "methods_and_checks": ["Plane-wave PAW DFT on slabs in the DFT code. Learned potentials proposed the structures, r²SCAN+rVV10 converged them, and any other method is a single point on those. Energies have no zero-point terms. The fastest of the searched reactions is taken for each member, by transition-state theory at 250 °C and 10 Pa, so its sort can change along the series. No rate can exceed the gas's collisions with a site. A star marks what is bound to the surface, and an amorphous face is one small patch, whose sites may not be typical. A product can fall back until its by-product leaves, or until a further step uses it up, which is assumed to take a second. An H atom that splits off an arriving molecule on a metal is assumed not to return. This method's transition states missed our check against measurements: r²SCAN+rVV10 put 18 of 19, mostly of small molecules on silicon and metals, lower against the gas than experiments do, and was off by 0.38 eV on average (76% of their mean size, or 3.7 decades in a rate at 250 °C), and rev-vdW-DF2 by 0.30 eV (59%). A second check judged r²SCAN+rVV10's mean errors by pass marks that we fixed beforehand. Its measurements are mostly of small molecules, and its desorptions mostly of weakly bound ones, near 200 K. The 55 free-energy barriers to desorption from metals were 22% off, mostly too high, which passes, but is no better than guessing one value for all (rev-vdW-DF2 was 30% off, mostly too low, and misses). Without Au and Ag r²SCAN+rVV10's error is 32%, which would miss. The 31 on bare oxides and graphite were 18% off, which passes (rev-vdW-DF2 was 29% off, and misses). The 20 prefactors of desorption were 1.5 decades off, mostly too high, which only just passes, but is no better than guessing one value for all. The 16 free-energy barriers to a first reaction on metals were 26% off, mostly too low, which misses (rev-vdW-DF2 was 26% off, mostly too low, and misses). The 14 free-energy barriers to a layer's decomposition on metals were 51% off, mostly too high, which misses, and is no better than guessing one value for all (rev-vdW-DF2 was 50% off, and misses). The worst was four times too high, in a perfect layer that left its fragments no free site, and 3 more layers gave no value. The 10 chances that a precursor reacts at a collision were 4.2 decades off, too high in 8, which misses, and is no better than guessing one value for all (rev-vdW-DF2 was 4.0 decades off, too high in 8, and misses). About half of those references are our estimates from the dose that saturates a face, whereas the calculation is for its best site. The 12 chances that H₂ or CH₄ reacts at a collision with a metal were 1.6 decades off, too high in 12, which passes (rev-vdW-DF2 was 1.0 decades off, too high in 10, and passes). The 43 full layers' densities were 27% off, which misses. On metals the outcome was right for 42 of 43 molecules that react on heating, and 18 of 27 that leave whole, which misses. Another 5 of its slowest cases hadn't ended. No rate was checked for a precursor of Mo, Ru or Hf, on a native oxide, or for any precursor on a layer. These are calculated steps on ideal slabs, and no forecast of whether or where a film grows, even where the methods agree. A rule that we built on such steps called 22 of 50 published cases of selective deposition rightly (44%), where always saying “no selectivity” gets 25."], "members": [{"member": "Hf(NEtMe)₄ [tetrakis(ethylmethylamido)hafnium]", "note": "The bound molecule comes within 2.5 Å of its periodic image, so its energy includes that contact.", "r²SCAN+rVV10": -0.98, "rev-vdW-DF2": -0.83, "optB88-vdW": -1.29}, {"member": "Hf(NMe₂)₄ [tetrakis(dimethylamido)hafnium]", "r²SCAN+rVV10": -0.71, "rev-vdW-DF2": -0.55, "optB88-vdW": -0.93}, {"member": "HfCl₄ [hafnium tetrachloride]", "r²SCAN+rVV10": -0.44, "rev-vdW-DF2": -0.34, "optB88-vdW": -0.52}, {"member": "Mo(CO)₆ [hexacarbonylmolybdenum]", "r²SCAN+rVV10": -0.43, "rev-vdW-DF2": -0.31, "optB88-vdW": -0.5}, {"member": "MoCl₅ [molybdenum pentachloride]", "r²SCAN+rVV10": -0.86, "rev-vdW-DF2": -0.56, "optB88-vdW": -0.76}, {"member": "MoF₆ [molybdenum hexafluoride]", "note": "The face has rearranged under the bound molecule, in that 3 of its Ti–N bonds parted. The binding includes that, and no barrier to it was searched for.", "r²SCAN+rVV10": -2.11, "rev-vdW-DF2": -1.35, "optB88-vdW": -1.76}, {"member": "MoOCl₄ [tetrachlorooxomolybdenum]", "note": "The face has rearranged under the bound molecule, in that 3 of its Ti–N and 1 of its Ti–F bonds parted. The binding includes that, and no barrier to it was searched for.", "r²SCAN+rVV10": -1.31, "rev-vdW-DF2": -0.52, "optB88-vdW": -0.9}, {"member": "MoO₂Cl₂ [dichlorodioxomolybdenum]", "note": "The face has rearranged under the bound molecule, in that 3 of its Ti–F bonds parted. The binding includes that, and no barrier to it was searched for.", "r²SCAN+rVV10": -0.75, "rev-vdW-DF2": -0.08, "optB88-vdW": -0.29}, {"member": "Ru(EtCp)₂ [bis(ethylcyclopentadienyl)ruthenium]", "r²SCAN+rVV10": -0.76, "rev-vdW-DF2": -0.67, "optB88-vdW": -0.99}, {"member": "Ru(dmbd)(CO)₃ [tricarbonyl(2,3-dimethylbutadiene)ruthenium]", "r²SCAN+rVV10": -0.59, "rev-vdW-DF2": -0.46, "optB88-vdW": -0.71}, {"member": "Ru(tmm)(CO)₃ [tricarbonyl(trimethylenemethane)ruthenium]", "r²SCAN+rVV10": -0.44, "rev-vdW-DF2": -0.31, "optB88-vdW": -0.5}, {"member": "RuCp₂ [bis(cyclopentadienyl)ruthenium]", "r²SCAN+rVV10": -0.5, "rev-vdW-DF2": -0.39, "optB88-vdW": -0.58}]}, {"quantity": "the energy of the fastest reaction's top, from the reactants, in eV", "methods_and_checks": ["Plane-wave PAW DFT on slabs in the DFT code. Learned potentials proposed the structures, r²SCAN+rVV10 converged them, and any other method is a single point on those. Energies have no zero-point terms. The fastest of the searched reactions is taken for each member, by transition-state theory at 250 °C and 10 Pa, so its sort can change along the series. No rate can exceed the gas's collisions with a site. A star marks what is bound to the surface, and an amorphous face is one small patch, whose sites may not be typical. A product can fall back until its by-product leaves, or until a further step uses it up, which is assumed to take a second. An H atom that splits off an arriving molecule on a metal is assumed not to return. This method's transition states missed our check against measurements: r²SCAN+rVV10 put 18 of 19, mostly of small molecules on silicon and metals, lower against the gas than experiments do, and was off by 0.38 eV on average (76% of their mean size, or 3.7 decades in a rate at 250 °C), and rev-vdW-DF2 by 0.30 eV (59%). A second check judged r²SCAN+rVV10's mean errors by pass marks that we fixed beforehand. Its measurements are mostly of small molecules, and its desorptions mostly of weakly bound ones, near 200 K. The 55 free-energy barriers to desorption from metals were 22% off, mostly too high, which passes, but is no better than guessing one value for all (rev-vdW-DF2 was 30% off, mostly too low, and misses). Without Au and Ag r²SCAN+rVV10's error is 32%, which would miss. The 31 on bare oxides and graphite were 18% off, which passes (rev-vdW-DF2 was 29% off, and misses). The 20 prefactors of desorption were 1.5 decades off, mostly too high, which only just passes, but is no better than guessing one value for all. The 16 free-energy barriers to a first reaction on metals were 26% off, mostly too low, which misses (rev-vdW-DF2 was 26% off, mostly too low, and misses). The 14 free-energy barriers to a layer's decomposition on metals were 51% off, mostly too high, which misses, and is no better than guessing one value for all (rev-vdW-DF2 was 50% off, and misses). The worst was four times too high, in a perfect layer that left its fragments no free site, and 3 more layers gave no value. The 10 chances that a precursor reacts at a collision were 4.2 decades off, too high in 8, which misses, and is no better than guessing one value for all (rev-vdW-DF2 was 4.0 decades off, too high in 8, and misses). About half of those references are our estimates from the dose that saturates a face, whereas the calculation is for its best site. The 12 chances that H₂ or CH₄ reacts at a collision with a metal were 1.6 decades off, too high in 12, which passes (rev-vdW-DF2 was 1.0 decades off, too high in 10, and passes). The 43 full layers' densities were 27% off, which misses. On metals the outcome was right for 42 of 43 molecules that react on heating, and 18 of 27 that leave whole, which misses. Another 5 of its slowest cases hadn't ended. No rate was checked for a precursor of Mo, Ru or Hf, on a native oxide, or for any precursor on a layer. These are calculated steps on ideal slabs, and no forecast of whether or where a film grows, even where the methods agree. A rule that we built on such steps called 22 of 50 published cases of selective deposition rightly (44%), where always saying “no selectivity” gets 25."], "members": [{"member": "Hf(NEtMe)₄ [tetrakis(ethylmethylamido)hafnium]", "note": "F* + Hf(NEtMe)₄ → NEtMe* + HfF(NEtMe)₃. A stretch of its way has no located saddle, and a higher one may lie there. The bound molecule comes within 2.5 Å of its periodic image, so its energy includes that contact.", "r²SCAN+rVV10": 0.88, "rev-vdW-DF2": 1.31, "optB88-vdW": 0.75}, {"member": "Hf(NMe₂)₄ [tetrakis(dimethylamido)hafnium]", "note": "F* + Hf(NMe₂)₄ → NMe₂* + HfF(NMe₂)₃. Its saddle is very loose, or another motion's.", "r²SCAN+rVV10": 0.8, "rev-vdW-DF2": 1.21, "optB88-vdW": 0.77}, {"member": "HfCl₄ [hafnium tetrachloride]", "note": "F* + HfCl₄ → Cl* + HfFCl₃.", "r²SCAN+rVV10": 0.45, "rev-vdW-DF2": 0.8, "optB88-vdW": 0.6}, {"member": "Mo(CO)₆ [hexacarbonylmolybdenum]", "note": "Mo(CO)₆ → Mo(CO)₅* + CO. Its saddle is very loose, or another motion's.", "r²SCAN+rVV10": 1.16, "rev-vdW-DF2": 1.3, "optB88-vdW": 1.01}, {"member": "MoCl₅ [molybdenum pentachloride]", "note": "F* + MoCl₅ → Cl* + MoFCl₄. Its top is the highest structure on the lowest way through all that DFT's search calculated, and may be no true saddle.", "r²SCAN+rVV10": 0.07, "rev-vdW-DF2": 0.65, "optB88-vdW": 0.37}, {"member": "MoOCl₄ [tetrachlorooxomolybdenum]", "note": "MoOCl₄ → MoCl₄* + O*, in which further bonds part too. Its saddle is very loose, or another motion's. Bonds other than its own changed too, and the energies include that. The face has rearranged under the bound molecule, in that 3 of its Ti–N and 1 of its Ti–F bonds parted. The binding includes that, and no barrier to it was searched for.", "r²SCAN+rVV10": -1.05, "rev-vdW-DF2": -0.12, "optB88-vdW": -0.55}, {"member": "MoO₂Cl₂ [dichlorodioxomolybdenum]", "note": "F* + MoO₂Cl₂ → MoO₂FCl₂*, bound by one of its O in the place of that F. One of its bonds parts where no saddle was located, so its saddle is that of another stage. Its saddle is very loose, or another motion's. The face has rearranged under the bound molecule, in that 3 of its Ti–F bonds parted. The binding includes that, and no barrier to it was searched for.", "r²SCAN+rVV10": -0.74, "rev-vdW-DF2": -0.06, "optB88-vdW": -0.28}, {"member": "Ru(EtCp)₂ [bis(ethylcyclopentadienyl)ruthenium]", "note": "Ru(EtCp)₂ → C₁₄H₁₇Ru* + H*, by C–H scission. Its top is the highest structure on the lowest way through all that DFT's search calculated, and may be no true saddle. ", "r²SCAN+rVV10": 3.02, "rev-vdW-DF2": 3.28, "optB88-vdW": 3.09}, {"member": "Ru(dmbd)(CO)₃ [tricarbonyl(2,3-dimethylbutadiene)ruthenium]", "note": "Ru(dmbd)(CO)₃ → Ru(dmbd)(CO)₂* + CO. Its saddle is that of one stage of the reaction, and wasn't joined to the reactants and the product, so a higher one may lie on the way. ", "r²SCAN+rVV10": 1.16, "rev-vdW-DF2": 1.29, "optB88-vdW": 0.91}, {"member": "Ru(tmm)(CO)₃ [tricarbonyl(trimethylenemethane)ruthenium]", "note": "Ru(tmm)(CO)₃ → Ru(tmm)(CO)₂* + CO. Its saddle is that of one stage of the reaction, and wasn't joined to the reactants and the product, so a higher one may lie on the way.", "r²SCAN+rVV10": 1.49, "rev-vdW-DF2": 1.59, "optB88-vdW": 1.26}]}, {"quantity": "the fastest reaction's barrier from the bound molecule, in eV"}, {"quantity": "the fastest reaction's effective free-energy barrier G at 250 °C and 10 Pa, in eV, such that its rate for a site is (kT/h) exp(−G/kT)"}]}